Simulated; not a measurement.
{"formula": "V6CoNi", "space_group": "Pm-3", "property": "optical response and colour of a metal", "method": {"name": "r²SCAN", "program": "dft", "known_error": "In our tests on 21 metals, its reflectance near 633 nm missed the measured one by 4 percentage points in the median, but by 19 to 28 in copper, TiN and AuAl₂, and in an earlier test by 38 in VN."}, "notes": ["The spectrum is that of independent particles, without local fields or spin–orbit coupling. The free electrons' damping isn't calculated, but taken as 0.1 eV. The transitions between bands are smeared by 0.1 eV, and their lifetimes, which would smooth peaks and dips, are left out.", "A reflectance is a flat surface's at normal incidence, and the colour is that of its mirror reflection in daylight. They and ε are means over polarisations. The film is free-standing and has that mean ε, and the sunlight is AM1.5G. The sphere is far smaller than the wavelength, and a value for a range is a mean over photon energy.", "The lowest plasmon is taken as the first energy at which ε₁ rises through zero with an ε₂ under 2, or under 5 if that zero is sharp. The strongest peak of energy loss can lie far higher. Over 8 eV ε₁ often grazes zero, so the plasmon can be many eV wide, and another zero could have counted. Its energy hasn't been tested against measurement.", "The remaining notes are on the crystal's structure and ground state.", "r²SCAN puts the magnetic metals Cr, Fe and Co too low in energy beside many of their compounds, so one that has been made can seem unstable, most of all where that element is among its competing phases."], "structure": {"cell": {"a": 4.625}, "sites": [["V", "6f", 0.249, 0, 0.5], ["Co", "1a", 0, 0, 0], ["Ni", "1b", 0.5, 0.5, 0.5]], "relaxed_in": "r²SCAN", "starting_structure": "a calculated one from the Materials Project"}, "values": {"unscreened_plasma_energy_of_free_electrons_eV": 2.67, "lowest_plasmon_eV": 11.7, "interband_onset_eV": null, "reflectance_percent": {"450 nm": 62, "550 nm": 71, "633 nm": 71, "650 nm": 71}, "permittivity_at_633_nm": {"ε1": -15, "ε2": 41}, "interband_ε2": {"0.5 eV": 116, "0.75 eV": 76, "1 eV": 67, "1.25 eV": 64, "1.5 eV": 59, "2 eV": 39, "3 eV": 18, "5 eV": 9.8}, "plasmonic_quality_−ε1/ε2_at_633_nm": 0.35, "colour_CIELAB": {"L*": 87, "a*": -1, "b*": 6, "C*": 6}, "sunlight_absorbed_by_an_opaque_piece_percent": 31, "daylight_through_a_10_nm_film_percent": 12, "absorption_of_a_small_sphere_in_water_um2_per_um3": {"400 to 700 nm": 10, "700 to 1350 nm": 2.4}, "mean_interband_ε2_from_800_to_2500_nm": 72}, "ground_state": {"method": "r²SCAN", "program": "dft", "energy_above_hull_meV_per_atom": 3, "magnetic_order": "none"}, "notes_on_the_results": {"notes": ["The mean ε₁ first rises through zero at 0.21 eV, but with an ε₂ of 277 that is too damped to count as a plasmon. The lowest zero that is sharp, or has little loss, is the plasmon at 11.70 eV.", "Up to 8 eV, the mean ε₂ of the transitions between bands has a local peak of 4.8 at 7.4 eV. It is already over 1 at 0.3 eV, the lowest energy that is looked at, so no onset is given. A clear window, in which it stays under 1 just above the plasmon, is looked for only where the plasmon lies under 5 eV.", "The absorption of a small sphere of it in water has no strong, clear peak between 0.5 and 5 eV, but rises to 47 μm² per μm³ by 5 eV. The sphere's plasmon needs ε₁ near −3.5 and a small ε₂."]}, "run_times": {"this_property": ["r²SCAN single point with independent-particle optics (8 atoms, 686 k-points, 73 empty bands, k·p interpolation between the k-points): 9.7 min on 4 vCPUs (AMD EPYC)."]}}